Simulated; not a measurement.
{"formula": "Rb3CaNi2F9", "space_group": "P-3m1", "property": "effective masses", "method": {"name": "r²SCAN+U without spin–orbit coupling or phonons, as the bare bands' conductivity masses, averaged over each edge's carriers at 300 K", "program": "The DFT code and BoltzTraP2 26.3.1"}, "notes": ["A carrier's mass is the harmonic mean over directions.", "The distance to the next band is the least at one k-point, among the states within 0.1 eV of the edge.", "The moments are held in their order, which a real crystal may have lost at 300 K. Another order, even of nearly the same energy, can halve or double a heavy mass.", "Values are capped at 50 mₑ. A heavier mass is only rough, and the interpolation's noise can make it far too light.", "These masses can depend strongly on the U, and with the same U two codes differed by a quarter in one of our tests. Real carriers in such a crystal may hop as small polarons, which are left out.", "The remaining notes are on the crystal's structure and ground state.", "In our tests on five chlorides and bromides, the gap in r²SCAN with a U was up to 1.5 eV too narrow. We have tested no fluoride, whose gap may be several eV too narrow.", "r²SCAN+U can choose the wrong magnetic order, or give one to a crystal that really has none."], "caution": "Some of these results are doubtful; see the notes after them.", "structure": {"cell": {"a": 5.921, "c": 7.28}, "sites": [["Rb", "1a", 0, 0, 0], ["Rb", "2d", "1/3", "2/3", 0.3252], ["Ca", "1b", 0, 0, 0.5], ["Ni", "2d", "1/3", "2/3", 0.842], ["F", "3e", 0.5, 0, 0], ["F", "6i", 0.1753, 0.8247, 0.6799]], "relaxed_in": "r²SCAN+U (U = 2.4 eV on Ni)", "starting_structure": "a calculated one from the Alexandria database"}, "values": {"electron_mass_mₑ": 24, "electron_masses_by_direction_mₑ": {"in the ab plane": 17, "along c": "over 50"}, "electron_density_of_states_mass_mₑ": 20, "effective_density_of_conduction_states_at_300_K_per_cm3": 2.2e+21, "conduction_bottom_at": "K", "distance_to_the_next_conduction_band_of_its_spin_eV": 0.05, "hole_mass_mₑ": "over 50", "hole_masses_by_direction_mₑ": {"in the ab plane": "over 50", "along c": "over 50"}, "hole_density_of_states_mass_mₑ": "over 50", "valence_top_at": "L", "distance_to_the_next_valence_band_of_its_spin_eV": 0.0}, "ground_state": {"method": "r²SCAN+U", "program": "dft", "energy_above_hull_meV_per_atom": 2, "magnetic_order": "antiferromagnetic"}, "notes_on_the_results": {"notes": ["Electrons, whose edge lies at K: 17.1 mₑ in the ab plane and 110 along c, with a harmonic mean of 23.7. Their density-of-states mass, with all bands and valleys, is 19.5 mₑ. At the edge's own wavevector, the next band of its spin lies 0.16 eV higher. Among the states within 0.1 eV of the edge, that vertical distance falls to about 0.05 eV.", "Holes, whose edge lies at L: 93 mₑ in the ab plane and 180 along c, with a harmonic mean of 110. Their density-of-states mass, with all bands and valleys, is 52 mₑ. At the edge's own wavevector, the next band of its spin lies 0.01 eV lower. Among the states within 0.1 eV of the edge, that vertical distance falls to zero."], "on_the_method": {"known_error": "We have no test on magnets or on bands as narrow as its electrons' and holes', whose masses depend strongly on the functional and the U, and whose real carriers often hop as small polarons."}}, "run_times": {"this_property": ["r²SCAN+U single point with band energies, 4 runs (15 atoms, 240 k-points, spin-polarised): from 14 s (bands at 38 k-points) to 1.9 min (bands at 320 k-points) on 16 vCPUs, summing to 3.9 min.", "BoltzTraP2, band interpolation and Boltzmann transport (15 atoms, 14 bands, 64 irreducible k-points): 6 s on 4 vCPUs (AMD EPYC).", "Together these used 63 vCPU-minutes."]}}